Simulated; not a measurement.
{"formula": "Ca3WO6", "space_group": "P2_1/c", "property": "barrier to an ion's migration", "of": {"ion": "Ca", "charge": 2, "mechanism": "vacancy", "path": "the easiest that leads in all three directions"}, "method": {"name": "r²SCAN in a supercell, on paths from nudged elastic bands in the learned potential PET-MAD", "program": "The DFT code, with UPET 0.3.1 and ASE 3.30 for the paths", "known_error": "For doubly charged ions in crystals without moments we have compared only four barriers with measurements, which plain r²SCAN missed by 0.1 to 0.3 eV, three of them too low."}, "notes": ["The barrier is the least energy, above the lowest form of one isolated vacancy, at which the hops that were found join into one network in three directions. The energy to make the vacancy, its binding to other defects, and zero-point motion are left out.", "The supercell has 80 atoms and repeats every 11.1 Å, with the crystal's lattice held. The vacancy is made by removing Ca²⁺, against a uniform background charge, so no polaron goes with it.", "The potential's own figures and the size corrections come from structures that the learned potential PET-MAD relaxed and DFT didn't. The potential was trained on r²SCAN, and has no notion of charge.", "Each energy has its own size correction, for the strain between the defect and its periodic copies, which the potential finds in a cell of 320 atoms. By a sum over point charges, the charge's interaction with its copies makes the barrier too high by about 0.6 eV divided by the static permittivity, which wasn't calculated.", "An element's sites are numbered in the order in which the structure lists them.", "The search follows a limited number of forms and hops, and can miss a lower path.", "Fixed settings of the search for hops, unless a run says otherwise: BFGS relaxes the defect's forms to 0.015 eV/Å or for 150 steps, whichever comes first. Each hop is first relaxed halfway along, in up to 5 of the roomiest ways past the atoms in between. Only hops that may bear on a barrier, and a few more, get a band, by one of those ways. Another way gets one only if its middle lies below that band's top, so a lower way can be missed. A band starts with 5 to 9 images between its ends, and has springs of 1 eV/Å² and the improved tangent. FIRE moves it to 0.3 eV/Å or for 25 steps, and then, with its top image climbing and looser limits for the others, to 0.04 eV/Å or for 80 steps. A band that passes a resting place is split there. A top image that hasn't settled is then moved on its own, by BFGS. A hop is given up if its ends relax to other places, if over 0.12 eV/Å is left on its top image, or if an atom jumps over 2.2 Å between images. In a larger cell BFGS relaxes each form and saddle to 0.01 eV/Å or for 110 steps, with a saddle kept from moving along its band. Any band still running 120 minutes into the search is stopped, and so is any relaxation at 180 minutes.", "Fixed settings of DFT's correction of a hop: it takes up to 10 quasi-Newton steps, which start from the potential's force constants and move no atom over 0.2 Å. They end once the next is predicted to change the energy by under 0.02 eV, or 0.06 after the last that is allowed, and that change is added. A saddle whose first forces reach 0.15 eV/Å (rms) is also tested by a step off it, if any step is left.", "The values leave out spin–orbit coupling.", "The remaining notes are on the crystal's structure and ground state.", "A real form can lie above another if it is made at high pressure or temperature. DFT can also misrank two forms, as r²SCAN puts rutile above anatase, and hcp Co above bcc.", "In a wide-gap oxide of Ti, V, Nb, Ta, Mo or W, the gap in r²SCAN is typically 0 to 15% below the measured edge of absorption, by our tests."], "caution": "The crystal's structure or ground state is in some doubt; see the notes after the results.", "structure": {"cell": {"a": 5.527, "b": 5.814, "c": 9.693, "beta": 124.47}, "sites": [["Ca", "2a", 0, 0, 0], ["Ca", "4e", 0.2265, 0.0586, 0.7431], ["W", "2d", 0.5, 0, 0.5], ["O", "4e", 0.1658, 0.1755, 0.4496], ["O", "4e", 0.2609, 0.7251, 0.4279], ["O", "4e", 0.3912, 0.0545, 0.2753]], "relaxed_in": "r²SCAN", "starting_structure": "a measured one from the Crystallography Open Database"}, "values": {"barrier_in_all_three_directions_eV": 1.16, "hops_calculated_in_DFT": [{"between": "Ca1 and Ca2", "length_Å": 3.79, "saddle_above_the_lowest_form_eV": 0.93}, {"between": "Ca1 and Ca2", "length_Å": 3.38, "saddle_above_the_lowest_form_eV": 1.16}], "energy_above_the_lowest_form_eV": {"Ca1": 0.0, "Ca2": 0.23}, "neighbours_of_the_moving_ion": {"at_the_limiting_saddle": "4 O at 2.12 to 2.48 Å, 1 more O at 2.91 Å and 2 W at 3.14 to 3.50 Å", "nearest_other_atom_there": "Ca at 3.15 Å", "nearest_O_there_had_they_not_moved": "1.74 to 2.71 Å", "nearest_O_when_it_is_on_its_lattice_site": "6 at 2.31 to 2.70 Å"}, "size_correction_in_the_barrier_eV": 0.01, "by_the_learned_potential_alone": {"barrier_in_all_three_directions_eV": 1.04, "energies_along_the_limiting_hop_without_size_correction_eV": [0.02, 0.18, 0.49, 0.85, 1.05, 0.44, 0.0], "limiting_hop_bows_by_Å": 0.4}}, "ground_state": {"method": "r²SCAN", "program": "dft", "energy_above_hull_meV_per_atom": 8, "magnetic_order": "none"}, "notes_on_the_results": {"notes": ["As the potential relaxes it, without DFT, the vacancy is lowest at Ca1. It is 0.09 eV higher at Ca2.", "The path also needs 1 other kind of hop, with a lower saddle, which this calculation left to the potential.", "On the potential's vacancy and saddle, r²SCAN found forces of 0.15 eV/Å (rms). Relaxing them in r²SCAN moved atoms by up to 0.04 Å. That took 1 step for the vacancy and 1 step for the saddle.", "Of 8 candidate hops, the potential has a finished band for 4. With no correction for the cell's size, it has the limiting hop's top at 1.05 eV. The lowest hops that this calculation left to the potential are one from Ca1 to Ca2, of 3.54 Å, with its top at 0.61 eV; one from Ca1 to Ca2, of 3.22 Å, at 0.91 eV. Those with no finished band include one from Ca2 to Ca2, of 4.14 Å along ⟨110⟩, whose roughly relaxed middle lies at 1.81 eV.", "The easiest path, which crosses the crystal in the (1 0 −2) plane, takes 0.93 eV, by a calculation that rests partly on structures which only the potential relaxed.", "In the supercell the potential has 0.73 eV for the saddle that limits its own easiest path, and on the same structures, with no atom moved, a second potential, PET-OMat, has 0.71 eV.", "The remaining notes are on the crystal's structure and ground state.", "The crystal lies 8 meV per atom above another structure of this formula, one from the Materials Project in space group R-3."]}, "run_times": {"this_property": ["The learned potential PET-MAD, relaxations and nudged elastic bands for a vacancy's hops, then single points of the smaller cell in PET-OMat (79 atoms, at least 4 paths, minima and saddles relaxed again with 319 atoms): 6.7 min on 16 vCPUs (AMD EPYC).", "The learned potential PET-MAD, finite-difference Hessian to precondition DFT's steps, 4 runs (79 atoms): 52 to 69 s each on 4 vCPUs (AMD EPYC), summing to 4.1 min.", "r²SCAN single point, 9 runs (79 atoms, 1 k-point, charged cell): 23 to 34 s each on 4 vCPUs (AMD EPYC), summing to 4.4 min.", "Together these used 2.3 vCPU-hours."]}}